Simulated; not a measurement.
{"formula": "K2HoErTe4", "space_group": "P2/m", "property": "electric field gradients and quadrupole couplings", "method": {"name": "r²SCAN+rVV10", "program": "our DFT code", "known_error": "In our tests on 74 crystals, 83 quadrupole couplings of various elements lay typically 10% from the measured ones, and within 25% four times in five, though small ones can be far off."}, "notes": ["The gradients are for atoms at rest. Vzz is the tensor's principal value of largest size. A coupling is the size of eQVzz/h, for the isotope's tabulated quadrupole moment Q (Stone, IAEA, INDC(NDS)-0833, 2021). A site's number counts its element's sites in the structure's order.", "Spin–orbit coupling is left out, which can move the gradients at and beside Te. In our tests it moved some heavy elements' by next to nothing, and Bi's in Bi₂Se₃ by over half.", "Any hyperfine field from the 4f moments of Ho and Er is left out.", "The remaining notes are on the crystal's structure and ground state.", "Ho and Er are calculated as trivalent, with their 4f electrons held in the core, so those moments and levels are left out. Their PAW files are pslibrary's, regenerated with an added f projector that was set by agreement with VASP.", "The gap in r²SCAN+rVV10 is typically 20 to 30% too narrow, by our tests.", "With spin–orbit coupling a gap in r²SCAN+rVV10 is usually too narrow, so it needn't be nearer the real one than the gap without.", "The ground state's values with spin–orbit coupling are our DFT code's without it, plus the changes that VASP finds in r²SCAN, since our DFT code can't add it with our PAW files that hold 4f electrons in the core."], "caution": "Some of these results are doubtful; see the notes after them.", "structure": {"cell": {"a": 7.67, "b": 4.427, "c": 8.491, "beta": 107.54}, "sites": [["K", "1a", 0, 0, 0], ["K", "1e", 0.5, 0.5, 0], ["Ho", "1f", 0, 0.5, 0.5], ["Er", "1g", 0.5, 0, 0.5], ["Te", "2m", 0.2377, 0, 0.7102], ["Te", "2n", 0.2641, 0.5, 0.2902]], "relaxed_in": "r²SCAN+rVV10", "starting_structure": "a calculated one from the Alexandria database"}, "values": {"sites": {"K1": {"Vzz_1e21_V_per_m2": -0.92, "asymmetry": 0.0, "Vzz_axis": "at 47° to its shortest bond (to Te)", "isotope": "39K", "quadrupole_coupling_size_MHz": 1.34, "highest_NQR_line_MHz": 0.671}, "K2": {"Vzz_1e21_V_per_m2": -0.93, "asymmetry": 0.02, "Vzz_axis": "at 47° to its shortest bond (to Te)", "isotope": "39K", "quadrupole_coupling_size_MHz": 1.36, "highest_NQR_line_MHz": 0.68}, "Ho": {"Vzz_1e21_V_per_m2": null}, "Er": {"Vzz_1e21_V_per_m2": null}, "Te1": {"Vzz_1e21_V_per_m2": 0.55, "asymmetry": 0.92}, "Te2": {"Vzz_1e21_V_per_m2": -0.69, "asymmetry": 0.61}}}, "ground_state": {"method": "r²SCAN+rVV10", "program": "our DFT code", "energy_above_hull_meV_per_atom": 0, "magnetic_order_without_4f_moments": "none"}, "notes_on_the_results": {"notes": ["In 10²¹ V/m², Vzz comes out as −0.12 (asymmetry 0.35) at Ho and −0.18 (asymmetry 0.61) at Er. That isn't given as a value, since the 4f electrons are frozen as a round shell, which leaves out their own gradient.", "Where the asymmetry is near 1, Vzz's sign and axis say little.", "The remaining notes are on the crystal's structure and ground state.", "The ground state's band edges weren't searched for again with spin–orbit coupling, so its gap with that may be too wide."]}, "run_times": {"this_property": ["Our DFT code, r²SCAN+rVV10 single point with electric field gradients (8 atoms, 140 k-points): 22 s on 4 vCPUs (Intel Xeon)."]}}